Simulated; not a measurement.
{"formula": "La4Ru3C5", "space_group": "C2/m", "property": "plasma frequency and Fermi velocity", "method": {"name": "r²SCAN", "program": "The DFT code and BoltzTraP2 26.3.1", "known_error": "In our tests on 28 metals, its plasma frequencies missed the measured ones by 13% in the median and were mostly too high, most of all in the magnets Fe and FeSn, at 1.7 and 2.6 times the measured."}, "notes": ["BoltzTraP2 interpolated the bands from 5772 irreducible k-points. The sums over the Fermi surface are at 300 K, without spin–orbit coupling. The plasma frequency is Drude's, unscreened. All electrons are taken to have one mean free path λ, which isn't calculated. Correlations that make electrons heavier are left out."], "values": {"plasma_frequency_eV": 1.71, "rms_fermi_velocity_1e5_m_per_s": 2.31, "resistivity_times_mean_free_path_1e-16_ohm_m2": 42.9, "lowest_plasma_frequency_eV": 0.96, "highest_plasma_frequency_eV": 2.15, "resistivity_times_mean_free_path_along_best_axis_1e-16_ohm_m2": 29.0, "resistivity_times_mean_free_path_along_worst_axis_1e-16_ohm_m2": 118}, "structure": {"cell": {"a": 12.065, "b": 4.003, "c": 9.916, "beta": 114.46}, "sites": [["La", "4i", 0.1003, 0, 0.3955], ["La", "4i", 0.2583, 0, 0.8363], ["Ru", "2a", 0, 0, 0], ["Ru", "4i", 0.4525, 0, 0.173], ["C", "2b", 0, 0.5, 0], ["C", "4i", 0.309, 0, 0.3863], ["C", "4i", 0.3872, 0, 0.3225]], "relaxed_in": "r²SCAN", "starting_structure": "a calculated one from the Alexandria database"}, "ground_state": {"method": "r²SCAN", "program": "dft", "energy_above_hull_meV_per_atom": 77, "magnetic_order": "none"}, "notes_on_the_results": {"notes": ["The plasma frequency is 2.15 eV along b, 1.80 at 8° from c and 0.96 at 8° from the normal to the bc plane, with a root mean square of 1.71. On their own k-mesh, these sums have 0.38 states per eV and atom at the Fermi level.", "The resistivity times λ is 29.0 × 10⁻¹⁶ Ω m² along b, 37.1 at 7° from c and 118 at 7° from the normal to the bc plane, with a harmonic mean of 42.9."]}, "run_times": {"this_property": ["r²SCAN single point with band energies, 13 runs (12 atoms, 240 k-points): from 17 s (bands at 320 k-points) to 50 s (bands at 1,443 k-points) on 16 vCPUs (AMD EPYC), summing to 6.9 min.", "BoltzTraP2, band interpolation and Boltzmann transport, 4 runs (12 atoms, 6 bands): from 3 s (111 irreducible k-points) to 16 s (2,018 irreducible k-points) on 4 vCPUs (AMD EPYC), summing to 26 s.", "BoltzTraP2, band interpolation and Boltzmann transport (12 atoms, 6 bands, 5,772 irreducible k-points): 1.8 min on 32 vCPUs (AMD EPYC).", "Together these used 2.8 vCPU-hours."]}}